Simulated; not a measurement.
{"formula": "Tl3MoBr7", "space_group": "Cm", "property": "orbital make-up of the electronic states", "method": {"name": "r²SCAN+U+rVV10 (U = 2.7 eV on Mo), with Löwdin's projections of the states", "program": "our DFT code", "known_error": "In our tests on eleven compounds of Cr to Ni, VASP's U, which acts on other orbitals than our DFT code's, gave the d states 1 to 9 points more of the valence edge, in one made the lowest empty state another band's, and moved the d states' centre up by up to 0.4 eV and the anion's p down by up to 0.6 in the five where those were compared, while another choice of orbitals often changes a share by 10 to 60% of itself."}, "notes": ["Our DFT code projects the states on free atoms' orbitals, made orthogonal by Löwdin's method, and our own script averages over energy, so counts and shares are approximate.", "A shell's centre is the mean energy of the middle 80% of its filled states, over all its element's atoms, and its marks are the means around their 10% and 90% points. Its count includes its share of the bonds, so a formally empty shell has one too.", "Energies are from the valence-band top, and states are counted down to −17 eV. A shell may have gaps between its marks, so its centre is a mean and needn't be a level. Weight in a distant band can pull a mark far out, and the centre too.", "The U lowers the filled states of the shell that it acts on and raises the empty ones, so these figures depend on its size.", "The shares of the highest filled and the lowest empty state are means over any states that are degenerate with them. Those within 0.3 eV can differ, since a flatter band nearby can outweigh that state.", "The rest of the states lies in shells that aren't named, such as most elements' outer s, or in no orbital, as between the atoms. Most metals' empty p shells aren't projected on, so their neighbours' counts and shares take in part of that weight.", "These states are calculated without spin–orbit coupling, which would split Br 4p and Tl 6p, and could mix or swap the make-up of the band edges.", "The remaining notes are on the crystal's structure and ground state.", "r²SCAN+U+rVV10 can choose the wrong magnetic order, or give one to a crystal that really has none."], "caution": "The crystal's structure or ground state is in some doubt; see the notes after the results.", "structure": {"cell": {"a": 9.257, "b": 10.574, "c": 7.208, "beta": 101.78}, "sites": [["Tl", "2a", 0, 0, 0], ["Tl", "4b", -0.0053, 0.2731, 0.5132], ["Mo", "2a", 0.4949, 0, 0.0147], ["Br", "2a", 0.3348, 0, 0.2749], ["Br", "2a", 0.6545, 0, 0.7543], ["Br", "2a", 0.994, 0, 0.5161], ["Br", "4b", 0.1631, 0.3222, 0.1956], ["Br", "4b", 0.3259, 0.1774, 0.8331]], "relaxed_in": "r²SCAN+U+rVV10 (U = 2.7 eV on Mo)", "starting_structure": "a calculated one from the Alexandria database"}, "values": {"filled_shells": {"Tl 6s": {"electrons_per_atom": 1.9, "centre_eV": -4.39, "lower_mark_eV": -5.9, "upper_mark_eV": -0.8}, "Tl 6p": {"electrons_per_atom": 0.9, "centre_eV": null, "lower_mark_eV": null, "upper_mark_eV": -1.6}, "Mo 4d": {"electrons_per_atom": 4.6, "centre_eV": -3.26, "lower_mark_eV": null, "upper_mark_eV": -1.1}, "Br 4p": {"electrons_per_atom": 5.3, "centre_eV": -2.54, "lower_mark_eV": -4.4, "upper_mark_eV": -1.2}}, "shares_within_0.3_eV_of_the_valence_band_top_percent": {"Br 4p": 61, "Tl 6s": 33, "Mo 4d": 3, "Tl 6p": 2, "the rest": 1}, "shares_within_0.3_eV_of_the_conduction_band_bottom_percent": {"Br 4p": 60, "Tl 6s": 31, "Mo 4d": 6, "Tl 6p": 2, "the rest": 2}, "shares_of_the_highest_filled_state_percent": {"Br 4p": 63, "Tl 6s": 35, "Tl 6p": 1, "the rest": 1}, "shares_of_the_lowest_empty_state_percent": {"Br 4p": 55, "Tl 6s": 24, "Mo 4d": 11, "Tl 6p": 7, "the rest": 3}}, "ground_state": {"method": "r²SCAN+U+rVV10", "program": "our DFT code", "energy_above_hull_meV_per_atom": 52, "magnetic_order": "antiferromagnetic", "kind_of_order_is_decided_in_this_method": false}, "notes_on_the_results": {"notes": ["Part of Tl 6p lies far down, among the s bands, which pull its lower mark down to −15.0 eV, and can pull its centre too, which comes out at −5.24 eV, so neither is given as a value.", "Part of Mo 4d lies far down, among the s bands, which pull its lower mark down to −6.0 eV, so that isn't given as a value.", "The remaining notes are on the crystal's structure and ground state.", "The crystal's relaxation moved far from the starting structure.", "The magnetic order is undecided, since the lowest states are too close to rank with confidence.", "The electrons with a U may settle in several states, and this is the lowest that a search found in this cell.", "The gap in r²SCAN+U+rVV10 may be too narrow, but a U on Mo or W can also open a gap in a crystal that is really a metal."]}, "run_times": {"this_property": ["Our DFT code, r²SCAN+U+rVV10 single point with density of states (22 atoms, 80 k-points, 288-point k-mesh for the density of states, spin-polarised): 2.6 min on 16 vCPUs (AMD EPYC)."]}}